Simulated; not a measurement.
{"material": "amorphous BaO on InAs", "family": "amorphous insulators on silicon, germanium and other cubic channels", "design": {"channel": "InAs", "host": "Ba", "guest": null, "share": 0.2, "nitrogen": 0}, "what": "one periodic stack of amorphous BaO and InAs(001), with two interfaces", "formula": "Ba66In48As40O78", "method": "A stack is periodic, with two abrupt interfaces on InAs(001), and has no native oxide, interlayer, hydrogen or fixed charge. Both of the channel's faces end in In. The insulator has just enough extra anions to take the electrons of the faces' cut bonds. The insulator was melted and quenched between the faces by the learned potential PET-MAD, with every mass set to 25 u, under restraints that keep the channel whole, its back bonds free of anions, the anions apart and the film unpolarised. Then r²SCAN relaxed it for up to about eight steps at one k-point, with the channel's inner planes held, and lined up the two sides by the potentials at their atoms. The insulator's edges are medians over 6 cells of the glass alone, which PET-MAD quenched and r²SCAN relaxed. They are from PBE0 with 1/ε∞ of exact exchange, in one snapshot of PET-MAD's zero-point and 300 K vibrations. The channel's edges are HSE06's at r²SCAN's lattice, with the valence edge raised as spin–orbit coupling raises r²SCAN's. The code is our DFT code, but for the channel's lattice and spin–orbit shift and the glass's ε∞, which are VASP's.", "check_against_measurements": {"summary": "This method failed its check, against internal photoemission from one group on 12 channels and photoemission from seven groups on silicon. Between channels, a change in the insulator's conduction edge over the channel's valence edge was 0.68 eV off (root mean square), where 0.5 was allowed and predicting no change gives 0.70. A change of insulator was 0.69 eV off for electrons, against 0.64, and 0.87 for holes, against 0.92. Without silica, both were about twice as far off as predicting no change. Against internal photoemission, the conduction edges of insulators other than silica lay 0.5 eV too low on silicon, on average, and 0.5 eV too high on germanium. Barriers for holes were 0.7 eV too high on average, and Al₂O₃'s and HfO₂'s on silicon 0.9 to 2.3 eV too high. Nine of the alloy channels weren't compared, SiGe among them. The channel's gap, which the barrier for electrons subtracts, is unchecked, as are the density, the permittivity and the bonds.", "properties": {}}, "caveats": ["The potential feels no long-range field, and it sets where the ions near the interface end up, and so the interface's dipole. Melting eight pairs again in r²SCAN moved their mean barriers by up to 0.7 eV, and the standard errors leave that out.", "A stack has a gap if r²SCAN gives it over 0.3 eV at its one k-point. The others are averaged in, and the mean is unsound if they are the majority.", "By our own rule, a cell is partly crystallised if its cations' strongest Bragg peak is over half a perfect crystal's. Glassy ones have 0.15 to 0.4 of it, and some lie between.", "The hybrid's gaps of these glasses can miss those of real films by about 2 eV either way. Silica's is 9.9 eV against a measured 8.9 (Afanas'ev and Stesmans, 2000)."], "this_stack": {"electron_barrier_ev": 2.516, "hole_barrier_ev": 0.944, "r2scan_gap_at_one_k_point_ev": 0.941}, "mean_of_all_stacks": {"electron_barrier_ev": 2.493, "hole_barrier_ev": 0.967, "percent_with_a_gap": 100.0}, "partly_crystallised": false, "strongest_bragg_peak_of_the_cations": 0.172, "mean_atom_of_the_channel_faces": {"bonds_to_insulator_anions": 1.938, "bonds_to_insulator_cations": 0.0, "bonds_along_the_face": 0.0, "share_with_under_four_bonds": 0.125}, "largest_force_left_ev_angstrom": 0.173, "quench_ps": 13.8, "structure_from_learned_potential": {"lattice_angstrom": [[12.219, 0.0, 0.0], [0.0, 12.219, 0.0], [0.0, 0.0, 43.185]], "sites_fractional": [["In", 0.9856, 0.9949, 0.3527], ["In", 0.2756, 0.2822, 0.3378], ["In", 0.0359, 0.5569, 0.3776], ["In", 0.2399, 0.7449, 0.3468], ["In", 0.4619, 0.9755, 0.3554], ["In", 0.7419, 0.2561, 0.3584], ["In", 0.4864, 0.4711, 0.3535], ["In", 0.7663, 0.7772, 0.3538], ["As", 0.1083, 0.3949, 0.3222], ["As", 0.3777, 0.1161, 0.3162], ["As", 0.1122, 0.8758, 0.3164], ["As", 0.3775, 0.6153, 0.3181], ["As", 0.6299, 0.3747, 0.3189], ["As", 0.8717, 0.1372, 0.3203], ["As", 0.6169, 0.88, 0.3201], ["As", 0.8868, 0.6217, 0.3265], ["In", 0.0023, 0.2552, 0.2838], ["In", 0.2438, 0.9946, 0.2816], ["In", 0.9912, 0.7421, 0.2833], ["In", 0.2454, 0.4982, 0.2826], ["In", 0.5056, 0.2515, 0.282], ["In", 0.7499, 0.0038, 0.2842], ["In", 0.5004, 0.7487, 0.2832], ["In", 0.759, 0.5072, 0.2849], ["As", 0.125, 0.125, 0.2476], ["As", 0.375, 0.375, 0.2476], ["As", 0.125, 0.625, 0.2476], ["As", 0.375, 0.875, 0.2476], ["As", 0.625, 0.125, 0.2476], ["As", 0.875, 0.375, 0.2476], ["As", 0.625, 0.625, 0.2476], ["As", 0.875, 0.875, 0.2476], ["In", 0.0, 0.0, 0.2122], ["In", 0.25, 0.25, 0.2122], ["In", 0.0, 0.5, 0.2122], ["In", 0.25, 0.75, 0.2122], ["In", 0.5, 0.0, 0.2122], ["In", 0.75, 0.25, 0.2122], ["In", 0.5, 0.5, 0.2122], ["In", 0.75, 0.75, 0.2122], ["As", 0.125, 0.375, 0.1768], ["As", 0.375, 0.125, 0.1768], ["As", 0.125, 0.875, 0.1768], ["As", 0.375, 0.625, 0.1768], ["As", 0.625, 0.375, 0.1768], ["As", 0.875, 0.125, 0.1768], ["As", 0.625, 0.875, 0.1768], ["As", 0.875, 0.625, 0.1768], ["In", 0.0, 0.25, 0.1415], ["In", 0.25, 0.0, 0.1415], ["In", 0.0, 0.75, 0.1415], ["In", 0.25, 0.5, 0.1415], ["In", 0.5, 0.25, 0.1415], ["In", 0.75, 0.0, 0.1415], ["In", 0.5, 0.75, 0.1415], ["In", 0.75, 0.5, 0.1415], ["As", 0.125, 0.125, 0.1061], ["As", 0.375, 0.375, 0.1061], ["As", 0.125, 0.625, 0.1061], ["As", 0.375, 0.875, 0.1061], ["As", 0.625, 0.125, 0.1061], ["As", 0.875, 0.375, 0.1061], ["As", 0.625, 0.625, 0.1061], ["As", 0.875, 0.875, 0.1061], ["In", 0.9964, 0.007, 0.0711], ["In", 0.2416, 0.2569, 0.0707], ["In", 0.9978, 0.5051, 0.0705], ["In", 0.2572, 0.7437, 0.0711], ["In", 0.5032, 0.9979, 0.0698], ["In", 0.7474, 0.2511, 0.0705], ["In", 0.4996, 0.4997, 0.0709], ["In", 0.7454, 0.7572, 0.07], ["As", 0.1183, 0.3827, 0.0331], ["As", 0.3749, 0.1331, 0.0365], ["As", 0.1263, 0.8755, 0.0369], ["As", 0.3878, 0.6298, 0.0339], ["As", 0.6183, 0.371, 0.0341], ["As", 0.8783, 0.1365, 0.0337], ["As", 0.6347, 0.8893, 0.03], ["As", 0.877, 0.6375, 0.0354], ["In", 0.9625, 0.2896, 0.9972], ["In", 0.254, 0.9998, 0.0052], ["In", 0.9854, 0.7841, 0.0004], ["In", 0.2662, 0.493, 0.0014], ["In", 0.4784, 0.265, 0.9976], ["In", 0.7759, 0.0123, 0.9934], ["In", 0.5391, 0.7325, 0.998], ["In", 0.7452, 0.5078, 0.0043], ["O", 0.8444, 0.1653, 0.6914], ["O", 0.6123, 0.9937, 0.675], ["Ba", 0.4526, 0.5743, 0.4772], ["O", 0.1108, 0.5195, 0.7171], ["O", 0.7521, 0.4639, 0.4635], ["O", 0.3009, 0.1144, 0.4539], ["Ba", 0.4852, 0.7493, 0.3996], ["Ba", 0.6221, 0.384, 0.5061], ["Ba", 0.8138, 0.2609, 0.744], ["O", 0.3713, 0.3818, 0.9802], ["O", 0.8537, 0.7567, 0.5536], ["O", 0.5583, 0.5769, 0.5274], ["O", 0.1764, 0.6581, 0.3843], ["Ba", 0.6943, 0.9816, 0.4135], ["Ba", 0.8105, 0.5173, 0.7874], ["O", 0.6065, 0.7403, 0.8388], ["Ba", 0.237, 0.9753, 0.4131], ["Ba", 0.1716, 0.1282, 0.7518], ["Ba", 0.3811, 0.203, 0.6223], ["Ba", 0.4544, 0.5479, 0.9417], ["O", 0.2709, 0.0035, 0.9596], ["O", 0.7656, 0.4763, 0.842], ["Ba", 0.3781, 0.8678, 0.7696], ["O", 0.879, 0.7245, 0.7811], ["O", 0.4539, 0.7726, 0.959], ["Ba", 0.9729, 0.8342, 0.5125], ["O", 0.9223, 0.2286, 0.5896], ["O", 0.8735, 0.8854, 0.9782], ["Ba", 0.9508, 0.8047, 0.6489], ["O", 0.3057, 0.2895, 0.7537], ["Ba", 0.3783, 0.4117, 0.8708], ["O", 0.6509, 0.6169, 0.9767], ["O", 0.8777, 0.5765, 0.9064], ["Ba", 0.3283, 0.1116, 0.8553], ["Ba", 0.2592, 0.6709, 0.7167], ["O", 0.1829, 0.7316, 0.7697], ["Ba", 0.5665, 0.9469, 0.6224], ["O", 0.6635, 0.1737, 0.3926], ["Ba", 0.0218, 0.5046, 0.9472], ["O", 0.2626, 0.2648, 0.8914], ["Ba", 0.7536, 0.2597, 0.443], ["O", 0.0652, 0.5299, 0.5851], ["Ba", 0.4349, 0.9538, 0.4743], ["O", 0.9529, 0.2516, 0.4541], ["Ba", 0.5414, 0.7834, 0.6986], ["O", 0.3917, 0.0177, 0.6388], ["Ba", 0.663, 0.2299, 0.6664], ["O", 0.8266, 0.3517, 0.39], ["O", 0.8048, 0.4509, 0.546], ["Ba", 0.4947, 0.6681, 0.5801], ["Ba", 0.0218, 0.1579, 0.663], ["O", 0.117, 0.3499, 0.5265], ["O", 0.8628, 0.9019, 0.3719], ["O", 0.9553, 0.0554, 0.5268], ["O", 0.4546, 0.3529, 0.469], ["O", 0.0397, 0.2644, 0.9555], ["Ba", 0.4671, 0.2065, 0.7809], ["O", 0.8251, 0.2633, 0.8914], ["Ba", 0.9181, 0.2766, 0.5255], ["Ba", 0.7345, 0.5909, 0.6688], ["Ba", 0.937, 0.4307, 0.8669], ["O", 0.5094, 0.5387, 0.3963], ["Ba", 0.5704, 0.4153, 0.7339], ["O", 0.678, 0.4245, 0.6366], ["O", 0.5605, 0.4359, 0.8994], ["O", 0.412, 0.9624, 0.8879], ["Ba", 0.4798, 0.5046, 0.6484], ["O", 0.3747, 0.35, 0.3708], ["Ba", 0.9681, 0.424, 0.688], ["Ba", 0.5033, 0.1426, 0.5458], ["Ba", 0.2623, 0.3347, 0.6965], ["O", 0.3492, 0.5707, 0.6068], ["Ba", 0.2569, 0.2301, 0.9458], ["Ba", 0.2504, 0.7539, 0.9402], ["Ba", 0.7675, 0.6183, 0.5148], ["Ba", 0.011, 0.2579, 0.3945], ["O", 0.9254, 0.5899, 0.6497], ["O", 0.4411, 0.2912, 0.6681], ["Ba", 0.6772, 0.5951, 0.8771], ["O", 0.0271, 0.2816, 0.7458], ["O", 0.1041, 0.4355, 0.4064], ["Ba", 0.6817, 0.3006, 0.9352], ["Ba", 0.2564, 0.3037, 0.4825], ["Ba", 0.8156, 0.7226, 0.9428], ["Ba", 0.974, 0.7026, 0.727], ["Ba", 0.1369, 0.4267, 0.7694], ["Ba", 0.0298, 0.0657, 0.4711], ["O", 0.208, 0.1259, 0.6948], ["Ba", 0.7515, 0.9801, 0.7141], ["O", 0.3321, 0.047, 0.79], ["O", 0.0121, 0.6409, 0.4931], ["O", 0.0357, 0.9908, 0.631], ["O", 0.3417, 0.8591, 0.367], ["Ba", 0.4236, 0.7867, 0.8604], ["O", 0.8502, 0.4063, 0.9785], ["Ba", 0.2271, 0.9365, 0.6651], ["O", 0.5709, 0.1568, 0.6015], ["O", 0.8335, 0.8032, 0.6955], ["O", 0.7592, 0.1018, 0.9539], ["O", 0.2532, 0.515, 0.4747], ["Ba", 0.1778, 0.6958, 0.4496], ["Ba", 0.7083, 0.8324, 0.7974], ["O", 0.6976, 0.7531, 0.3973], ["Ba", 0.7277, 0.3097, 0.5883], ["O", 0.6893, 0.2085, 0.5313], ["Ba", 0.4738, 0.1991, 0.4246], ["Ba", 0.0505, 0.704, 0.8113], ["O", 0.1239, 0.754, 0.6756], ["Ba", 0.9337, 0.8198, 0.4232], ["O", 0.1131, 0.883, 0.454], ["O", 0.3609, 0.8742, 0.7119], ["Ba", 0.733, 0.5393, 0.4065], ["O", 0.4613, 0.5834, 0.7032], ["O", 0.0066, 0.5078, 0.8115], ["Ba", 0.0991, 0.3301, 0.5901], ["O", 0.3594, 0.6482, 0.8971], ["Ba", 0.4458, 0.0823, 0.7013], ["O", 0.7759, 0.4605, 0.7203], ["Ba", 0.663, 0.2988, 0.8431], ["Ba", 0.1464, 0.5497, 0.5305], ["O", 0.2281, 0.5595, 0.9593], ["O", 0.5828, 0.7089, 0.6336], ["Ba", 0.3007, 0.4824, 0.412], ["O", 0.6096, 0.0823, 0.4603], ["O", 0.484, 0.9862, 0.4024], ["O", 0.5, 0.1955, 0.9555], ["O", 0.5923, 0.8777, 0.7526], ["O", 0.6675, 0.3439, 0.785], ["Ba", 0.7224, 0.0142, 0.5063], ["Ba", 0.9757, 0.475, 0.4575], ["Ba", 0.9212, 0.0287, 0.583], ["O", 0.9358, 0.6118, 0.4128], ["O", 0.3856, 0.7516, 0.4505], ["O", 0.5213, 0.9666, 0.5272], ["O", 0.0584, 0.05, 0.3924], ["Ba", 0.8739, 0.5837, 0.5899], ["O", 0.6003, 0.2105, 0.7235], ["O", 0.1283, 0.356, 0.6487], ["Ba", 0.4783, 0.9886, 0.9405], ["Ba", 0.9271, 0.1342, 0.9218], ["Ba", 0.1592, 0.5747, 0.6352], ["O", 0.0148, 0.7053, 0.9597], ["O", 0.4573, 0.2603, 0.8382], ["O", 0.851, 0.9301, 0.4654]]}, "structure_after_r2scan": {"lattice_angstrom": [[12.219, 0.0, 0.0], [0.0, 12.219, 0.0], [0.0, 0.0, 43.185]], "sites_fractional": [["In", 0.9846, 0.9964, 0.3526], ["In", 0.2722, 0.2719, 0.3373], ["In", 0.0176, 0.5572, 0.3791], ["In", 0.2355, 0.7429, 0.3471], ["In", 0.4652, 0.9689, 0.3544], ["In", 0.7406, 0.2561, 0.3612], ["In", 0.4903, 0.4611, 0.3546], ["In", 0.7664, 0.7735, 0.3536], ["As", 0.1089, 0.3898, 0.3218], ["As", 0.378, 0.1102, 0.3155], ["As", 0.1113, 0.8756, 0.3162], ["As", 0.3765, 0.6106, 0.3194], ["As", 0.6302, 0.3671, 0.3188], ["As", 0.8682, 0.1373, 0.3206], ["As", 0.6186, 0.8753, 0.3188], ["As", 0.8863, 0.6196, 0.3261], ["In", 0.0013, 0.2528, 0.2842], ["In", 0.2423, 0.9926, 0.2816], ["In", 0.991, 0.7416, 0.2836], ["In", 0.2446, 0.4956, 0.2832], ["In", 0.5027, 0.2489, 0.2822], ["In", 0.7499, 0.003, 0.2846], ["In", 0.4969, 0.745, 0.2838], ["In", 0.757, 0.5041, 0.2855], ["As", 0.125, 0.125, 0.2476], ["As", 0.375, 0.375, 0.2476], ["As", 0.125, 0.625, 0.2476], ["As", 0.375, 0.875, 0.2476], ["As", 0.625, 0.125, 0.2476], ["As", 0.875, 0.375, 0.2476], ["As", 0.625, 0.625, 0.2476], ["As", 0.875, 0.875, 0.2476], ["In", 0.0, 0.0, 0.2122], ["In", 0.25, 0.25, 0.2122], ["In", 0.0, 0.5, 0.2122], ["In", 0.25, 0.75, 0.2122], ["In", 0.5, 0.0, 0.2122], ["In", 0.75, 0.25, 0.2122], ["In", 0.5, 0.5, 0.2122], ["In", 0.75, 0.75, 0.2122], ["As", 0.125, 0.375, 0.1768], ["As", 0.375, 0.125, 0.1768], ["As", 0.125, 0.875, 0.1768], ["As", 0.375, 0.625, 0.1768], ["As", 0.625, 0.375, 0.1768], ["As", 0.875, 0.125, 0.1768], ["As", 0.625, 0.875, 0.1768], ["As", 0.875, 0.625, 0.1768], ["In", 0.0, 0.25, 0.1415], ["In", 0.25, 0.0, 0.1415], ["In", 0.0, 0.75, 0.1415], ["In", 0.25, 0.5, 0.1415], ["In", 0.5, 0.25, 0.1415], ["In", 0.75, 0.0, 0.1415], ["In", 0.5, 0.75, 0.1415], ["In", 0.75, 0.5, 0.1415], ["As", 0.125, 0.125, 0.1061], ["As", 0.375, 0.375, 0.1061], ["As", 0.125, 0.625, 0.1061], ["As", 0.375, 0.875, 0.1061], ["As", 0.625, 0.125, 0.1061], ["As", 0.875, 0.375, 0.1061], ["As", 0.625, 0.625, 0.1061], ["As", 0.875, 0.875, 0.1061], ["In", 0.9977, 0.0051, 0.0703], ["In", 0.2428, 0.2552, 0.0705], ["In", 0.9989, 0.5032, 0.0705], ["In", 0.2574, 0.7438, 0.0705], ["In", 0.503, 0.9969, 0.0697], ["In", 0.7492, 0.2492, 0.0699], ["In", 0.5006, 0.4984, 0.0705], ["In", 0.7466, 0.7559, 0.0697], ["As", 0.1188, 0.3796, 0.0336], ["As", 0.3748, 0.1302, 0.0366], ["As", 0.1268, 0.8738, 0.0362], ["As", 0.3881, 0.628, 0.034], ["As", 0.6189, 0.3687, 0.034], ["As", 0.8782, 0.1325, 0.0332], ["As", 0.6337, 0.8862, 0.0309], ["As", 0.8782, 0.6343, 0.0358], ["In", 0.9653, 0.2853, 0.9969], ["In", 0.2552, 0.998, 0.0038], ["In", 0.9872, 0.7779, 0.9997], ["In", 0.2676, 0.4891, 0.0014], ["In", 0.4785, 0.2609, 0.9972], ["In", 0.7732, 0.0047, 0.9934], ["In", 0.5405, 0.7287, 0.9975], ["In", 0.7476, 0.5047, 0.004], ["O", 0.84, 0.1552, 0.688], ["O", 0.6062, 0.9875, 0.6715], ["Ba", 0.4831, 0.5381, 0.4668], ["O", 0.0937, 0.5082, 0.7152], ["O", 0.7425, 0.4716, 0.4673], ["O", 0.3082, 0.1056, 0.4531], ["Ba", 0.4882, 0.7399, 0.3972], ["Ba", 0.6343, 0.3915, 0.5179], ["Ba", 0.8199, 0.2557, 0.7396], ["O", 0.3713, 0.3774, 0.9805], ["O", 0.8538, 0.7798, 0.5425], ["O", 0.5608, 0.5901, 0.5218], ["O", 0.159, 0.6616, 0.3837], ["Ba", 0.7058, 0.9699, 0.4149], ["Ba", 0.8313, 0.4912, 0.7879], ["O", 0.6024, 0.727, 0.8397], ["Ba", 0.2459, 0.9761, 0.4116], ["Ba", 0.1675, 0.1149, 0.7502], ["Ba", 0.385, 0.1881, 0.6097], ["Ba", 0.4513, 0.545, 0.9401], ["O", 0.2733, 0.9951, 0.9585], ["O", 0.7713, 0.4591, 0.8417], ["Ba", 0.3764, 0.8641, 0.7663], ["O", 0.881, 0.7028, 0.7804], ["O", 0.457, 0.7702, 0.9588], ["Ba", 0.0109, 0.823, 0.51], ["O", 0.9269, 0.2126, 0.5901], ["O", 0.8706, 0.8767, 0.9793], ["Ba", 0.9556, 0.7966, 0.6489], ["O", 0.2903, 0.28, 0.7489], ["Ba", 0.3819, 0.4057, 0.8671], ["O", 0.6544, 0.6152, 0.977], ["O", 0.88, 0.5696, 0.9073], ["Ba", 0.3382, 0.1057, 0.8506], ["Ba", 0.2469, 0.6582, 0.7146], ["O", 0.2082, 0.7187, 0.7702], ["Ba", 0.5705, 0.9391, 0.6176], ["O", 0.6863, 0.1725, 0.3988], ["Ba", 0.0242, 0.4996, 0.9468], ["O", 0.2697, 0.259, 0.889], ["Ba", 0.7415, 0.2529, 0.4547], ["O", 0.0767, 0.5235, 0.5796], ["Ba", 0.4475, 0.9255, 0.4761], ["O", 0.9481, 0.2544, 0.4588], ["Ba", 0.5296, 0.7761, 0.6948], ["O", 0.3922, 0.0109, 0.633], ["Ba", 0.6515, 0.2191, 0.6641], ["O", 0.8279, 0.3672, 0.3867], ["O", 0.8051, 0.4514, 0.5469], ["Ba", 0.4876, 0.682, 0.5721], ["Ba", 0.0153, 0.1491, 0.6577], ["O", 0.1526, 0.3349, 0.529], ["O", 0.8653, 0.8966, 0.3707], ["O", 0.9755, 0.0448, 0.5236], ["O", 0.4915, 0.3118, 0.4786], ["O", 0.0412, 0.2573, 0.9556], ["Ba", 0.4622, 0.2115, 0.7747], ["O", 0.8233, 0.2495, 0.8916], ["Ba", 0.9328, 0.2632, 0.5255], ["Ba", 0.7225, 0.6032, 0.6584], ["Ba", 0.9435, 0.4195, 0.8671], ["O", 0.5102, 0.5247, 0.3979], ["Ba", 0.5894, 0.4289, 0.7294], ["O", 0.6717, 0.4135, 0.6369], ["O", 0.5575, 0.4303, 0.8999], ["O", 0.4133, 0.9552, 0.886], ["Ba", 0.4714, 0.4873, 0.6403], ["O", 0.3779, 0.338, 0.3687], ["Ba", 0.9568, 0.4308, 0.6778], ["Ba", 0.538, 0.1284, 0.5327], ["Ba", 0.2603, 0.3225, 0.6906], ["O", 0.3427, 0.5609, 0.5928], ["Ba", 0.2626, 0.2247, 0.9431], ["Ba", 0.2474, 0.7512, 0.9399], ["Ba", 0.7514, 0.6404, 0.5088], ["Ba", 0.993, 0.2528, 0.3991], ["O", 0.9189, 0.591, 0.6397], ["O", 0.4281, 0.2779, 0.6563], ["Ba", 0.6799, 0.5807, 0.8758], ["O", 0.0147, 0.2541, 0.7563], ["O", 0.0844, 0.4317, 0.4051], ["Ba", 0.6757, 0.293, 0.9321], ["Ba", 0.2824, 0.289, 0.484], ["Ba", 0.8155, 0.7186, 0.9411], ["Ba", 0.9315, 0.6631, 0.7252], ["Ba", 0.1324, 0.411, 0.7674], ["Ba", 0.044, 0.0619, 0.4689], ["O", 0.196, 0.118, 0.6905], ["Ba", 0.7437, 0.9659, 0.7107], ["O", 0.3353, 0.0472, 0.7892], ["O", 0.0712, 0.6308, 0.4953], ["O", 0.0352, 0.9766, 0.6265], ["O", 0.3423, 0.8552, 0.366], ["Ba", 0.4194, 0.7784, 0.8588], ["O", 0.8538, 0.4031, 0.9793], ["Ba", 0.2261, 0.9277, 0.6607], ["O", 0.577, 0.1571, 0.591], ["O", 0.8155, 0.7853, 0.6915], ["O", 0.7523, 0.0848, 0.9528], ["O", 0.2828, 0.4817, 0.4615], ["Ba", 0.2063, 0.6855, 0.4526], ["Ba", 0.7003, 0.7984, 0.794], ["O", 0.6954, 0.7461, 0.3958], ["Ba", 0.7399, 0.3044, 0.5902], ["O", 0.7298, 0.1962, 0.5212], ["Ba", 0.4851, 0.1806, 0.4282], ["Ba", 0.0643, 0.6941, 0.8083], ["O", 0.1326, 0.7378, 0.6694], ["Ba", 0.9641, 0.8184, 0.4196], ["O", 0.1353, 0.8768, 0.4526], ["O", 0.3549, 0.8714, 0.7084], ["Ba", 0.7353, 0.5356, 0.4096], ["O", 0.4635, 0.5697, 0.6948], ["O", 0.0216, 0.499, 0.8149], ["Ba", 0.1021, 0.3191, 0.5887], ["O", 0.3523, 0.6457, 0.8977], ["Ba", 0.432, 0.0802, 0.6938], ["O", 0.7947, 0.4795, 0.7195], ["Ba", 0.6698, 0.2821, 0.838], ["Ba", 0.2028, 0.5311, 0.536], ["O", 0.2282, 0.5564, 0.9599], ["O", 0.5804, 0.7098, 0.6246], ["Ba", 0.2799, 0.4788, 0.4037], ["O", 0.6146, 0.0496, 0.4629], ["O", 0.4924, 0.9805, 0.4007], ["O", 0.4966, 0.1893, 0.9554], ["O", 0.5909, 0.8548, 0.7489], ["O", 0.6794, 0.3328, 0.7814], ["Ba", 0.7542, 0.9783, 0.5069], ["Ba", 0.9851, 0.4763, 0.4617], ["Ba", 0.9242, 0.012, 0.5795], ["O", 0.9313, 0.6121, 0.417], ["O", 0.4114, 0.7335, 0.4501], ["O", 0.5393, 0.9343, 0.5275], ["O", 0.0568, 0.0457, 0.393], ["Ba", 0.8919, 0.5964, 0.5798], ["O", 0.5813, 0.2234, 0.7183], ["O", 0.1218, 0.3591, 0.6455], ["Ba", 0.4812, 0.9821, 0.9383], ["Ba", 0.9236, 0.1256, 0.9229], ["Ba", 0.1669, 0.5714, 0.6299], ["O", 0.0177, 0.7048, 0.9584], ["O", 0.464, 0.2594, 0.8342], ["O", 0.8737, 0.9157, 0.4629]]}, "definitions": "The barrier for holes is the channel's valence edge less the insulator's, and that for electrons is the insulator's conduction edge less the channel's. By our own rule, the glass's valence edge passes over one filled level for every 20 anions, which in oxides usually puts it 0.2 to 0.7 eV under the highest, and with nitrogen can put it further. Its conduction edge passes over up to as many empty levels that are spread over fewer than ten atoms.", "run_times": ["r²SCAN and HSE06 on the channel's crystal in our DFT code (8 atoms): 52 s on 16 vCPUs (AMD EPYC).", "melt, quench and vibrations of the glass with PET-MAD, 6 runs (88 atoms): 935 to 1,506 s each on 4 vCPUs (AMD EPYC).", "r²SCAN relaxation of the glass in our DFT code, 6 runs (88 atoms): 201 to 2,735 s each on 16 vCPUs (AMD EPYC, Intel Xeon).", "levels of the glass in our DFT code, once with HSE06 and twice with dielectric-dependent PBE0, 6 runs (88 atoms): 299 to 526 s each on 16 vCPUs (AMD EPYC, Intel Xeon).", "melt and quench of the insulator on the channel with PET-MAD, 10 runs (232 atoms): 557 to 1,295 s each on 16 vCPUs (AMD EPYC, Intel Xeon).", "r²SCAN relaxation of the stack in our DFT code, 10 runs (232 atoms): 447 to 1,431 s each on 16 vCPUs (AMD EPYC, Intel Xeon)."]}